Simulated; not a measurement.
{"formula": "La3TiO4Cl5", "space_group": "Pnma", "property": "band gap", "method": {"name": "HSE06, without phonons or spin–orbit coupling, but for the values that name the coupling", "program": "dft"}, "values": {"band_gap_eV": 5.13, "gap_type": "direct", "valence_top_at": "Γ", "conduction_bottom_at": "Γ", "least_direct_gap_eV": 5.13, "band_gap_with_spin_orbit_eV": 5.11}, "structure": {"cell": {"a": 16.876, "b": 4.066, "c": 14.737}, "sites": [["La", "4c", 0.1204, 0.25, 0.0796], ["La", "4c", 0.1304, 0.25, 0.7383], ["La", "4c", 0.3794, 0.25, 0.9149], ["Ti", "4c", 0.2915, 0.25, 0.4098], ["O", "4c", 0.1828, 0.25, 0.409], ["O", "4c", 0.2083, 0.25, 0.9075], ["O", "4c", 0.3448, 0.25, 0.3012], ["O", "4c", 0.3477, 0.25, 0.5164], ["Cl", "4c", 0.0167, 0.25, 0.9034], ["Cl", "4c", 0.0206, 0.25, 0.2852], ["Cl", "4c", 0.0552, 0.25, 0.5551], ["Cl", "4c", 0.2975, 0.25, 0.0995], ["Cl", "4c", 0.3202, 0.25, 0.7244]], "relaxed_in": "r²SCAN", "starting_structure": "a calculated one from the Materials Project"}, "ground_state": {"method": "r²SCAN", "program": "dft", "energy_above_hull_meV_per_atom": 0, "band_gap_eV": 3.95, "magnetic_order": "none"}, "notes_on_the_results": {"notes": ["The gap with spin–orbit coupling is HSE06's, less the 0.02 eV that the coupling takes from the gap in r²SCAN on this structure."], "on_the_method": {"known_error": "In our tests on 35 oxides of early transition metals to which it gave over 4 eV, HSE06's gap was always wider than the measured one, mostly an edge of absorption, by 1.0 eV on average."}}, "run_times": {"this_property": ["HSE06 single point with band energies (52 atoms, 6 k-points, bands at 6 k-points): 51 s on 32 vCPUs (AMD EPYC).", "r²SCAN+SOC single point with band energies (52 atoms, 10 k-points, with a search for the band edges over many further k-points): 2.0 min on 16 vCPUs (AMD EPYC).", "Together these used 59 vCPU-minutes.", "Of these, the runs added for a study of the band edges with spin–orbit coupling (methods run: r²SCAN+SOC) used 32 vCPU-minutes.", "A calculation may also rest on runs that weren't added for it."]}}